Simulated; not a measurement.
{"formula": "PdGa4", "space_group": "P-42_1c", "property": "relaxed structure and formation energy", "method": {"name": "r²SCAN", "program": "dft", "known_error": "On alloys and other crystals with few anions or none in our tests, it missed measured formation enthalpies by 0.05 eV per atom and volumes by 1.5% on average. Its competing phases and elements may have used any of our builds. Put on one zero, their energies agreed within 0.13 meV per atom in nine of ten, but about one magnetic run in fifty ended in another state."}, "notes": ["A learned potential took the relaxation's first steps, and DFT finished it. No distortion of lower symmetry was looked for, except any that an order of spins or orbitals brings, so the crystal may be unstable against one.", "The hull is built from a list of measured and predicted phases of these elements, in the same method. Most of those were relaxed by a learned potential and then loosely by DFT, which in a few left the potential's cell as it was.", "In our tests the cohesive energies of 22 transition metals missed by 0.4 eV per atom on average, and a compound carries its elements' errors in proportion.", "The states at the Fermi level are averaged over about 0.1 eV.", "The formation energy is relative to fcc Pd (ferromagnetic in r²SCAN, unlike the real metal; the moments lower that metal by about 10 meV per Pd atom) and α-Ga.", "Our list of phases has no other structure of this formula, so none was compared."], "structure": {"cell": {"a": 5.086, "c": 6.566}, "sites": [["Pd", "2a", 0, 0, 0], ["Ga", "8e", 0.0969, 0.2575, 0.3436]], "relaxed_in": "r²SCAN", "before_relaxation": {"source": "a calculated one from the Alexandria database", "space_group": "P-42_1c", "cell": {"a": 5.214, "c": 6.535}, "sites": [["Pd", "2a", 0, 0, 0], ["Ga", "8e", 0.1052, 0.2599, 0.3429]]}}, "values": {"formation_energy_eV_per_atom": -0.166, "energy_above_hull_meV_per_atom": 113, "cohesive_energy_eV_per_atom": 3.26, "band_gap_eV": 0.0, "states_at_fermi_level_per_eV_per_atom": 0.33, "unenhanced_sommerfeld_coefficient_mJ_per_K2_per_mol_of_atoms": 0.78, "density_g_per_cm3": 7.53, "volume_Å3_per_atom": 16.99, "magnetic_order": "none", "dimensions_of_bonding": 3, "is_polar": false, "nearest_neighbours_Å": {"Pd–Ga": 2.6}, "neighbours": {"Pd": "8 Ga (4 at 2.60 and 4 at 2.65 Å) [triangular dodecahedron]", "Ga": "2 Pd at 2.60 and 2.65 Å and 6 Ga at 2.66 to 2.85 Å"}, "lowest_mixture_of_other_formulas": [{"formula": "Pd3Ga7", "space_group": "Im-3m", "share_of_atoms": 0.667, "formation_energy_eV_per_atom": -0.418, "structure_is_from": "the Materials Project"}, {"formula": "Ga", "share_of_atoms": 0.333}], "energy_above_that_mixture_meV_per_atom": 113}, "notes_on_the_results": {"notes": ["No lower state came from starting with parallel or opposed spins."]}, "run_times": {"relaxation_and_ground_state": ["The learned potential PET-MAD, first guess at the structure, which DFT may not use (10 atoms): 12 s on 4 vCPUs (AMD EPYC).", "r²SCAN single point, 8 runs (10 atoms): from 10 s (192 k-points, light settings) to 21 s (490 k-points) on 4 vCPUs (AMD EPYC), summing to 1.9 min.", "r²SCAN single point, 4 runs (20 atoms, spin-polarised, light settings): from 13 s (5×5×5 k-mesh) to 16 s (96 k-points) on 16 vCPUs (AMD EPYC), summing to 58 s.", "r²SCAN relaxation (10 atoms, 216 k-points, 6 steps): 24 s on 4 vCPUs (AMD EPYC).", "r²SCAN single point with band energies (10 atoms, 256 k-points, bands at 138 k-points): 13 s on 16 vCPUs (AMD EPYC).", "Together these used 29 vCPU-minutes."]}}